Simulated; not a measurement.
{"guest": "O", "face": "ScSi(010)", "about": "O on the face and between the atoms under it. That bears on whether it gathers at the face of a growing film of ScSi, or is buried in it. The face was cut from the crystal with a = 3.98, b = 9.87, c = 3.66 Å, with Sc outermost.", "coverage": "6 O atoms in the cell, or 10.3 on each nm². One goes under the face while the others stay on their sites.", "method": "Plane-wave PAW DFT in VASP 6.6.1, with its usual datasets at 450 eV. rev-vdW-DF2 made the structures, from the proposals of the learned potential PET-MAD. RPBE, BEEF-vdW and r²SCAN+rVV10 are single points on those, with all lengths scaled to each one's own lattice. The face is an ideal one, in a small cell with no other defect, and energies are electronic unless they say otherwise. The slab is Sc24Si24, 12.5 Å thick with its lowest 16 atoms held, in a cell of 0.58 nm² by 26.1 Å. Its k-mesh is 3×3 for structures and 4×4 shifted for energies, which are extrapolated from a Gaussian smearing of 0.2 eV, and have a dipole correction. The slab's runs have no spin, and each state was tested for a magnet from one start in rev-vdW-DF2. Against rev-vdW-DF2's, lengths are +1.2% in RPBE, +0.1% in BEEF-vdW, +0.2% in r²SCAN+rVV10. A depth is measured from the surface that a ball of radius 4 Å traces as it rolls over the film's nuclei. An atom is on the face where that is negative, shallow down to 2.15 Å, and deep from there to 4.3 Å.", "search": "PET-MAD relaxed 64 layers on the lone atom's sites, and DFT 4 of them. The layer is the lowest whose atoms all stay apart and on the face. The atom that goes under is PET-MAD's most weakly bound, among those whose removal moves no other by over 0.9 Å, if there are any. PET-MAD relaxed 463 starts of that atom, on the face and under it, and found 28 minima that leave the other atoms on their sites. DFT relaxed the lowest few of each zone. A zone's state is the lowest that ended there. Any structure in which whole planes of the film had slid was set aside, even if lower, since these values are for the unfaulted film. PET-MAD then tried 96 bands between near minima, and 48 pushes of the atom. A top is the highest saddle that DFT converged on the lowest route that was found between two states, and was followed down on both sides. A route may begin at any site on the face whose depth is less than −0.8 Å, since moves along the face are taken to be easier. A lower state or route may exist, and a hop this near the face needn't have the bulk's barrier. Last, as a test, each buried state with a film atom over 0.6 Å off its clean site was shaken at random, by about 0.08 Å an atom, and relaxed again. One such shake can miss an unstable state.", "known_errors": ["Our check against measurements, mostly quoted ones, had only lone atoms in pure metals, with no halogen and only two on a lattice site. It added the interstitials' zero-point energies. For the deepest H's energy against the enthalpy of solution in the bulk, in 14 cases (H), rev-vdW-DF2 was off by a mean 0.11 eV (24% of their mean size), and by 21% in the changes between them, which met our mark. The first figure is 42% in RPBE, 52% in BEEF-vdW and 23% in r²SCAN+rVV10. For the face's state against the deepest, beside the enthalpy of segregation, in 15 cases (C, S, Si and H), rev-vdW-DF2 was off by a mean 0.29 eV (23% of their mean size), and by 56% in the changes between them, which missed our mark. The first figure is 25% in RPBE, 25% in BEEF-vdW and 30% in r²SCAN+rVV10. Those on a lattice site were off by 0.70 eV (50%) and 0.75 eV (79%), against measurements that we had marked beforehand as weak.", "For the barriers against measured ones, most of which are of diffusion in the bulk and were set beside the inner hop's, in 15 cases (C, H, N and O), rev-vdW-DF2 was off by a mean 0.24 eV (18% of their mean size), and by 34% in the changes between them, which missed our mark. The first figure is 17% in RPBE, 19% in BEEF-vdW and 19% in r²SCAN+rVV10.", "In random samples, the differences between a case's states and tops moved by a mean 0.01 eV (1% of their mean size) and at most 0.10 eV, in 174 cases, with two more k-points each way in rev-vdW-DF2. Lone atoms' formation energies then moved by a mean 0.01 eV (1% of their mean size) and at most 0.14 eV, in 171 cases. The Bader charges' grid wasn't tested.", "Our DFT code, a second code with its own datasets, differed on the energies between states and tops by a mean 0.02 eV (1% of their mean size) and at most 0.14 eV, in 122 cases, and in r²SCAN+rVV10 by a mean 0.02 eV (1% of their mean size) and at most 0.15 eV, in 122 cases. It didn't repeat the formation energies.", "On lattice sites, a larger slab moved those differences in rev-vdW-DF2 by a mean 0.11 eV (13% of their mean size) and at most 0.53 eV, in 18 cases, and the formation energies by a mean 0.09 eV (5% of their mean size) and at most 0.59 eV, in 20 cases.", "Between the atoms, a larger slab moved those differences in rev-vdW-DF2 by a mean 0.08 eV (4% of their mean size) and at most 0.37 eV, in 9 cases, and the formation energies by a mean 0.05 eV (4% of their mean size) and at most 0.20 eV, in 9 cases.", "With three times the starts, on the same potential, 1 of 119 states and 1 of 15 tops were new or over 0.05 eV lower."], "states": {"on the face": {"mean_formation_energy_eV": {"from": "H2O less H2, in the gas", "rev-vdW-DF2": -1.73, "RPBE": -1.34, "BEEF-vdW": -1.64, "r²SCAN+rVV10": -1.78, "range": "0.44 eV, 27% of their mean size", "signs": "agree"}, "in_rev-vdW-DF2": {"depth_Å": -1.41, "height_over_the_clean_face's_outermost_atoms_Å": 1.81, "nearest_neighbours_Å": {"Sc": [1.9, 1.93]}, "nearest_other_guest_Å": 3.26, "bader_charge_e": -1.17, "largest_move_of_a_film_atom_Å": 0.9, "strain_energy_of_the_film_without_its_guests_on_the_structures_mesh_eV": 5.05, "wavenumbers_cm-1": "187 494 521", "it_and_its_neighbours_Å": "O 0.00 0.00 1.81; Sc -0.02 -1.63 0.83; Sc 0.25 1.46 0.59; O 3.97 -0.24 1.81; O 0.93 -3.78 1.02; O -1.87 -2.55 0.85; O 2.10 2.30 0.85; O -0.56 3.53 0.07"}}, "shallow": {"energy_over_that_on_the_face_eV": {"rev-vdW-DF2": 0.47, "RPBE": 0.7, "BEEF-vdW": 0.68, "r²SCAN+rVV10": 0.3, "range": "0.40 eV, 74% of their mean size", "signs": "agree"}, "in_rev-vdW-DF2": {"depth_Å": 0.5, "height_over_the_clean_face's_outermost_atoms_Å": -0.64, "nearest_neighbours_Å": {"Si": [1.75], "Sc": [2.06, 2.07, 2.2]}, "nearest_other_guest_Å": 2.46, "bader_charge_e": -1.47, "largest_move_of_a_film_atom_Å": 1.3, "strain_energy_of_the_film_without_its_guests_on_the_structures_mesh_eV": 3.92, "wavenumbers_cm-1": "428 492 583", "it_and_its_neighbours_Å": "O 0.00 0.00 -0.64; Si -1.66 0.17 -0.13; Sc 0.47 0.00 -2.64; Sc 0.64 1.77 0.23; Sc 0.57 -1.67 0.67; O 0.74 -3.13 1.95; O 1.87 0.14 0.96; O -1.27 1.43 0.98; O -1.48 -1.19 0.94; O -3.53 0.30 0.49"}}, "deep": {"energy_over_that_on_the_face_eV": {"rev-vdW-DF2": 0.51, "RPBE": 0.77, "BEEF-vdW": 0.79, "r²SCAN+rVV10": 0.49, "range": "0.30 eV, 47% of their mean size", "signs": "agree"}, "in_rev-vdW-DF2": {"depth_Å": 3.89, "height_over_the_clean_face's_outermost_atoms_Å": -3.81, "nearest_neighbours_Å": {"Sc": [2.11, 2.11, 2.12, 2.16], "Si": [2.53]}, "nearest_other_guest_Å": 5.06, "bader_charge_e": -1.35, "largest_move_of_a_film_atom_Å": 0.95, "strain_energy_of_the_film_without_its_guests_on_the_structures_mesh_eV": 3.29, "wavenumbers_cm-1": "325 350 376", "it_and_its_neighbours_Å": "O 0.00 0.00 -3.81; Sc -0.12 1.75 -2.64; Sc -0.05 -1.70 -2.55; Sc 1.92 0.05 -4.70; Sc -1.96 0.01 -4.72; Si -0.03 -1.91 -5.48; O 0.04 -1.66 1.88; O 0.78 1.84 0.84; O -1.95 3.12 0.86; O -1.99 0.64 0.86; O 3.34 2.00 0.90"}}}, "barriers": {"rates": "By transition-state theory for one atom, at kT/h over the highest in free energy of the top and the two states, with no tunnelling or count of equivalent paths. Only that atom vibrates, harmonically and as in rev-vdW-DF2, with modes under 50 cm⁻¹ raised to that. At a top it has the two modes across its own motion.", "°C": [200, 300, 400], "from the face to the shallow state": {"route": "PET-MAD's route has 7 saddles, of which DFT tried the highest 4. DFT tried the tops of 2 routes.", "inward": {"no_single_barrier_or_rate": "In rev-vdW-DF2 on the structures' mesh, the route passes a minimum 0.17 eV under this state, at a depth of 0.1 Å, from which it has to climb 0.78 eV. That minimum would hold the atom, and the top's height wouldn't give the time that this way takes.", "top_over_this_state_eV": {"rev-vdW-DF2": 0.61, "RPBE": 0.82, "BEEF-vdW": 0.79, "r²SCAN+rVV10": 0.45, "range": "0.37 eV, 55% of their mean size"}}, "outward": {"no_single_barrier_or_rate": "In rev-vdW-DF2 on the structures' mesh, the route passes a minimum 0.66 eV under this state, at a depth of 0.1 Å, from which it has to climb 0.77 eV. That minimum would hold the atom, and the top's height wouldn't give the time that this way takes.", "top_over_this_state_eV": {"rev-vdW-DF2": 0.14, "RPBE": 0.13, "BEEF-vdW": 0.12, "r²SCAN+rVV10": 0.16, "range": "0.04 eV, 29% of their mean size"}}, "top_in_rev-vdW-DF2": {"depth_Å": 0.41, "height_over_the_clean_face's_outermost_atoms_Å": -0.54, "nearest_neighbours_Å": {"Si": [1.73], "Sc": [2.08, 2.1, 2.23]}, "nearest_other_guest_Å": 2.5, "bader_charge_e": -1.48, "largest_move_of_a_film_atom_Å": 1.11, "strain_energy_of_the_film_without_its_guests_on_the_structures_mesh_eV": 3.53, "wavenumbers_cm-1": "442 567", "it_and_its_neighbours_Å": "O 0.00 0.00 -0.54; Si -1.69 0.14 -0.19; Sc 0.43 1.92 0.13; Sc 0.34 0.04 -2.61; Sc 0.43 -1.75 0.78; O 0.53 -3.29 1.95; O 1.91 -0.27 1.06; O -1.45 1.42 0.94; O -1.64 -1.18 0.93; O -3.66 0.27 0.13"}, "minima_on_its_two_sides_in_rev-vdW-DF2": {"outer": {"is": "with a further guest on another site", "depth_Å": 0.14, "eV_against_the_top_on_the_structures_mesh": -0.78}, "inner": {"is": "shallow", "depth_Å": 0.5, "eV_against_the_top_on_the_structures_mesh": -0.13}}}, "from the shallow state to the deep state": {"route": "PET-MAD's route has 7 saddles, of which DFT tried the highest 4. DFT tried the tops of 3 routes.", "inward": {"no_single_barrier_or_rate": "On PET-MAD the route passes a minimum 0.5 eV under this state, at a depth of 0.7 Å, from which it has to climb 1.6 eV. If it is that deep, it would hold the atom, and the top's height wouldn't give the time that this way takes.", "top_over_this_state_eV": {"rev-vdW-DF2": 0.95, "RPBE": 0.69, "BEEF-vdW": 0.8, "r²SCAN+rVV10": 1.12, "range": "0.43 eV, 48% of their mean size"}}, "outward": {"barrier_eV": {"rev-vdW-DF2": 0.9, "RPBE": 0.62, "BEEF-vdW": 0.69, "r²SCAN+rVV10": 0.92, "range": "0.30 eV, 38% of their mean size"}, "rev-vdW-DF2_zero_point_change_to_the_top_eV": 0.0, "rev-vdW-DF2_prefactor_at_300_°C_per_s": "4.5e+12", "log10_rate_constant_per_s": {"rev-vdW-DF2": [3.0, 4.7, 5.9], "RPBE": [6.0, 7.2, 8.0], "BEEF-vdW": [5.3, 6.6, 7.5], "r²SCAN+rVV10": [2.8, 4.5, 5.8], "range": [3.2, 2.7, 2.2]}}, "top_in_rev-vdW-DF2": {"depth_Å": 2.51, "height_over_the_clean_face's_outermost_atoms_Å": -2.19, "nearest_neighbours_Å": {"Si": [1.72], "Sc": [2.01, 2.11]}, "nearest_other_guest_Å": 3.55, "bader_charge_e": -1.54, "largest_move_of_a_film_atom_Å": 1.78, "strain_energy_of_the_film_without_its_guests_on_the_structures_mesh_eV": 5.85, "wavenumbers_cm-1": "434 621", "it_and_its_neighbours_Å": "O 0.00 0.00 -2.19; Si 1.70 -0.05 -1.92; Sc -1.02 1.68 -2.61; Sc -0.80 -1.92 -2.56; O -0.57 -1.52 1.88; O 0.09 1.55 1.00; O -2.64 3.03 0.90; O -2.80 0.50 0.88; O 2.16 2.88 1.86"}, "minima_on_its_two_sides_in_rev-vdW-DF2": {"outer": {"is": "with one of the film's atoms moved by over 1.5 Å", "depth_Å": 1.78, "eV_against_the_top_on_the_structures_mesh": -0.4}, "inner": {"is": "with one of the film's atoms moved by over 1.5 Å", "depth_Å": 3.21, "eV_against_the_top_on_the_structures_mesh": -0.24}}}}, "doubts": ["Some of these results are doubtful; see the notes after them."], "notes_on_the_results": {"doubts": ["The state on the face isn't the lowest that was found. A structure with one of the film's atoms moved by over 1.5 Å lies 0.76 eV lower, in rev-vdW-DF2 on the structures' mesh, and such structures weren't sought for themselves.", "The shallow state has a whole plane of the film shifted sideways by 0.3 Å, so its energy may depend on the slab's size.", "The shallow state isn't the lowest that was found. A structure with a further guest on another site lies 0.66 eV lower, in rev-vdW-DF2 on the structures' mesh, and such structures weren't sought for themselves.", "The deep state has a whole plane of the film shifted sideways by 0.3 Å, so its energy may depend on the slab's size.", "The top before the shallow state has a minimum on its outer side that lies 0.17 eV under that side's state, so the barrier from there is that much higher.", "The top before the shallow state is mainly a motion of other atoms than the one that goes in, so its prefactors are rough."]}, "run_times": ["rev-vdW-DF2 single points on a crystal at several volumes in VASP (4 atoms): 665 s on 16 vCPUs (AMD EPYC).", "RPBE single points on a crystal at several volumes in VASP (4 atoms): 237 s on 16 vCPUs (AMD EPYC).", "BEEF-vdW single points on a crystal at several volumes in VASP (4 atoms): 801 s on 16 vCPUs (Intel Xeon).", "r²SCAN+rVV10 single points on a crystal at several volumes in VASP (4 atoms): 716 s on 16 vCPUs (Intel Xeon).", "a search with the learned potential PET-MAD, 9 runs (48 to 54 atoms): 8 to 3,729 s each on 16 vCPUs (AMD EPYC, Intel Xeon).", "rev-vdW-DF2 relaxation of a slab in VASP, with the learned potential PET-MAD choosing the steps, 21 runs (48 to 54 atoms): 384 to 1,522 s each on 16 vCPUs (AMD EPYC, Intel Xeon).", "rev-vdW-DF2 single point on a slab in VASP, with Bader's charges by critic2, 11 runs (48 to 54 atoms): 404 to 1,140 s each on 16 vCPUs (AMD EPYC, Intel Xeon).", "RPBE, BEEF-vdW and r²SCAN+rVV10 single points on a slab in VASP, 6 runs (48 to 54 atoms): 854 to 2,351 s each on 16 vCPUs (AMD EPYC, Intel Xeon).", "rev-vdW-DF2 test for spin in VASP (48 atoms): 1,075 s on 16 vCPUs (Intel Xeon).", "rev-vdW-DF2 test for spin, force constants of a guest, and single point without it in VASP, 5 runs (54 atoms): 1,505 to 2,453 s each on 16 vCPUs (AMD EPYC, Intel Xeon).", "rev-vdW-DF2 search for a saddle in VASP, with the learned potential PET-MAD choosing the steps, 13 runs (54 atoms): 992 to 2,568 s each on 16 vCPUs (AMD EPYC, Intel Xeon).", "rev-vdW-DF2 relaxations from a saddle's two sides in VASP, with the learned potential PET-MAD choosing the steps, 2 runs (54 atoms): 1,500 to 2,033 s each on 16 vCPUs (AMD EPYC, Intel Xeon).", "rev-vdW-DF2 relaxation of a molecule, and its single points in four functionals, in VASP, 2 runs (2 to 3 atoms): 132 to 209 s each on 16 vCPUs (AMD EPYC)."]}